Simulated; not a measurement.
{"reaction": "InH2(SH) → InH + H2S", "what": "Reductive elimination of H–SH from dihydrido(sulfanyl)indium, in the gas", "ligands": {"SH": "sulfanyl"}, "about": "Each species is calculated as one uncharged molecule in vacuum, in its lowest form found, whatever its form in a real solid, liquid or vapour. Molecules are chosen to fill series, and some have never been made.", "series": ["Reductive elimination of H–SH from MH2(SH), in the gas", "Reductive elimination of H–X from InH2X, in the gas"], "method": {"program": "The DFT code, in Gaussian basis sets, with all electrons and scalar relativity (X2C).", "structures": "Shapes, conformers and spins were searched with the learned potential OrbMol-v2. The lowest few of each spin were then relaxed in PBE0-D3(BJ), which also gave the harmonic vibrations. That used x2c-TZVPPall on C and H, and the energies' basis on other atoms.", "energies": "Single points on those structures, each with a search for lower electronic states, in x2c-TZVPPall (quadruple zeta from K on) with added diffuse functions, and with no counterpoise correction. Open shells are unrestricted, and so is a singlet where that lowers it. Each species has the spin that is lowest in ωB97M-V, which is the main method. ωB97M(2) is a double hybrid.", "CCSD(T)": "On restricted Hartree–Fock orbitals, in x2c-TZVPPall, plus MP2's change on going to x2c-QZVPPall with added diffuse functions. Hf to Hg instead have cc-pwCVTZ-PP and cc-pwCVQZ-PP, with core potentials. The valence is correlated, with any shells just under it, and the rest is frozen. It isn't extrapolated to a complete basis.", "thermal_terms": "An ideal gas at 1 bar, of rigid rotors with PBE0-D3(BJ)'s unscaled harmonic vibrations. The entropy of modes under about 100 cm⁻¹ is damped by Grimme's formula. Only one conformer counts, so entropies and free energies of floppy molecules are rough. All the methods share these terms, and the spin–orbit shift.", "charges_and_bond_orders": "Intrinsic charges and spin populations come from the DFT code's own form of intrinsic atomic orbitals, and bond orders are Wiberg–Mayer indices in similar orbitals.", "spin_orbit_coupling": "Its shift is that of self-consistent two-component PBE0, in a triple-zeta basis with spin–orbit core potentials on heavy atoms. A light degenerate radical has its first-order lowering instead, and a free F, Cl or Br atom has its hydride's shift plus that lowering (an atom's from the DFT code's built-in PBE atom)."}, "check_against_measurements": "This reaction counts as unchecked, as the check had too few cases like it. On 16 measured enthalpies of reductive elimination (of H2, CH4, SiH4 or a halogen, mostly from groups 13 and 14), ωB97M-V is off by a mean of 11 kJ/mol (3.7%), and passes the marks that were set beforehand.", "check_of_the_search": "Of 139 random reactions that were searched again, with 2.5 times the effort and other random starts, 0 of 263 species and 2 of 32 saddles came out over 4 kJ/mol lower. The largest fall in a barrier was 41 kJ/mol (13%). The reaction enthalpies moved by a mean of 0.1 kJ/mol (0.04%). That leaves out 1 whose repeat hadn't ended.", "products_less_reactants": {"enthalpy_at_298_K_kJ_per_mol": {"ωB97M-V": 99.2, "PBE0-D3(BJ)": 101.3, "r²SCAN-D4": 109.3, "ωB97M(2)": 96.9, "CCSD(T)": 84.9}, "agreement": "The 5 values agree on its sign. They span 24 kJ/mol, or 25% of ωB97M-V's.", "its_parts_kJ_per_mol": {"ωB97M-V electronic energy": 101.1, "spin–orbit shift": 0.1, "PBE0-D3(BJ) zero-point energy": -6.6, "heating to 298 K": 4.5}, "PBE0-D3(BJ)_entropy_at_298_K_J_per_mol_K": 123, "ωB97M-V_Gibbs_energy_at_1_bar_kJ_per_mol": {"298 K": 63, "500 K": 38, "700 K": 15}, "D3(BJ)_dispersion's_part_of_PBE0's_value_kJ_per_mol": 4.3}, "barrier": {"path": "One step, in the reactant's spin, in which a hydrogen moves from the centre to the ligand, which leaves. No other mechanism was searched, and one may be faster.", "search": "It's the lowest found in 16 tries with the learned potential OrbMol-v2, refined in PBE0-D3(BJ). It was followed downhill to both sides in PBE0-D3(BJ) too.", "check_against_measurements": "This reaction counts as unchecked, as the check had too few cases like it. A check on 9 measured activation energies (of β-hydride elimination from alkyls of B, Al and Ga, and of the decay of SiH4, Si2H6 and GeH4) missed its marks, as only 5 gave a saddle in PBE0. With ωB97M-V added for such saddles, 9 of the same cases give one, and ωB97M-V is off by a mean of 10 kJ/mol (6.3%), and most on Si2H6, whose saddle lies under its products. Its changes between like molecules are 83% off, and too few are clear for a verdict.", "from_the_separate_reactants_to_the_saddle_without_tunnelling": {"enthalpy_at_298_K_kJ_per_mol": {"ωB97M-V": 208.0, "PBE0-D3(BJ)": 183.5, "r²SCAN-D4": 174.5, "ωB97M(2)": 207.8, "CCSD(T)": 191.4}, "agreement": "The 5 values agree on its sign. They span 34 kJ/mol, or 16% of ωB97M-V's.", "its_parts_kJ_per_mol": {"ωB97M-V electronic energy": 213.9, "spin–orbit shift": 0.0, "PBE0-D3(BJ) zero-point energy": -6.0, "heating to 298 K": 0.1}, "PBE0-D3(BJ)_entropy_at_298_K_J_per_mol_K": 10, "ωB97M-V_Gibbs_energy_at_1_bar_kJ_per_mol": {"298 K": 205, "500 K": 203, "700 K": 202}, "D3(BJ)_dispersion's_part_of_PBE0's_value_kJ_per_mol": -0.2}, "saddle_in_PBE0-D3(BJ)": {"imaginary_wavenumber_cm⁻¹": 1003, "breaking": [{"bond": "In–H", "length_Å": 1.766, "order": 0.71}, {"bond": "In–S", "length_Å": 2.734, "order": 0.8}], "forming": [{"bond": "S–H", "length_Å": 1.912, "order": 0.26}], "moving_hydrogen's_intrinsic_charge_e": 0.02, "centre's_intrinsic_charge_e": 0.44, "atoms_Å": "In 0.000 0.000 0.000; H 0.390 -1.564 0.625; H 0.108 1.763 0.011; S 0.525 1.926 1.869; H -0.770 2.277 1.853"}}, "rates": {"method": "Transition-state theory for this one path, with no tunnelling or recrossing. It's capped where the step or its reverse would outrun the collisions of hard spheres 5 Å across. It's the forward rate alone, in the high-pressure limit, so a small molecule at a reactor's pressure can be far slower, and a surface far faster. The rates aren't checked against measurements, and an error of 10 kJ/mol changes one 8-fold at 300 °C. The methods share their entropies, whose error can be tenfold too, and isn't in the spread.", "200 °C": {"log10_of_the_rate_per_s": {"ωB97M-V": -9.5, "PBE0-D3(BJ)": -6.7, "r²SCAN-D4": -5.8, "ωB97M(2)": -9.4, "CCSD(T)": -7.6}, "spread_across_methods_in_powers_of_ten": 3.7, "in_ωB97M-V": {"set_by": "the saddle", "ΔH_kJ_per_mol": 207, "log10_of_the_prefactor_of_exp(−ΔH/RT)_per_s": 13.4}}, "300 °C": {"log10_of_the_rate_per_s": {"ωB97M-V": -5.4, "PBE0-D3(BJ)": -3.2, "r²SCAN-D4": -2.3, "ωB97M(2)": -5.4, "CCSD(T)": -3.9}, "spread_across_methods_in_powers_of_ten": 3.1, "in_ωB97M-V": {"set_by": "the saddle", "ΔH_kJ_per_mol": 206, "log10_of_the_prefactor_of_exp(−ΔH/RT)_per_s": 13.4}}, "400 °C": {"log10_of_the_rate_per_s": {"ωB97M-V": -2.5, "PBE0-D3(BJ)": -0.6, "r²SCAN-D4": 0.1, "ωB97M(2)": -2.5, "CCSD(T)": -1.2}, "spread_across_methods_in_powers_of_ten": 2.6, "in_ωB97M-V": {"set_by": "the saddle", "ΔH_kJ_per_mol": 206, "log10_of_the_prefactor_of_exp(−ΔH/RT)_per_s": 13.4}}}, "species": [{"species": "InH2(SH)", "name": "dihydrido(sulfanyl)indium", "formula": "H3InS", "spin": "singlet", "starts_relaxed": {"by the learned potential": 24, "by DFT, until clearly higher": 3}, "in_PBE0-D3(BJ)": {"bonds_to_the_centre": [{"ligand": "H", "count": 2, "distances_Å": {"In–H": 1.712}, "bond_order": 0.93, "relaxed_force_constant_N_per_m": 198, "ligand's_intrinsic_charge_e": -0.17}, {"ligand": "SH", "count": 1, "distances_Å": {"In–S": 2.391}, "bond_order": 1.08, "relaxed_force_constant_N_per_m": 179, "ligand's_intrinsic_charge_e": -0.28}], "angles_degrees": {"H–In–H": [130], "H–In–S": [114, 116]}, "centre's_charge_e": {"intrinsic": 0.62, "Bader": 1.15}, "dipole_moment_D": 1.61, "highest_filled_level_eV": -7.44, "orbital_gap_eV": 5.72, "zero_point_energy_kJ_per_mol": 55.1, "entropy_at_298_K_J_per_mol_K": 291, "strongest_harmonic_infrared_bands_[cm⁻¹,km/mol]": [[345, 58], [519, 85], [572, 168], [1843, 113], [1855, 213]], "atoms_Å": "In 0.000 0.000 0.000; H 0.513 -1.633 0.052; H -0.619 0.910 -1.313; S 0.193 1.144 2.091; H -0.280 2.308 1.617"}}, {"species": "InH", "name": "indium monohydride", "formula": "HIn", "spin": "singlet", "spins_tried": ["singlet", "triplet"], "starts_relaxed": {"by the learned potential": 14, "by DFT, until clearly higher": 2}, "in_PBE0-D3(BJ)": {"bonds_to_the_centre": [{"ligand": "H", "count": 1, "distances_Å": {"In–H": 1.851}, "bond_order": 0.94, "relaxed_force_constant_N_per_m": 124, "ligand's_intrinsic_charge_e": -0.24}], "centre's_charge_e": {"intrinsic": 0.24, "Bader": 0.5}, "dipole_moment_D": 0.8, "highest_filled_level_eV": -5.7, "orbital_gap_eV": 3.95, "zero_point_energy_kJ_per_mol": 8.7, "entropy_at_298_K_J_per_mol_K": 208, "strongest_harmonic_infrared_bands_[cm⁻¹,km/mol]": [[1454, 933]], "atoms_Å": "In 0.000 0.000 0.000; H -0.971 0.899 1.295"}}, {"species": "H2S", "name": "hydrogen sulfide", "formula": "H2S", "smiles": "S", "spin": "singlet"}], "run_times": ["search over shapes, conformers and spins, with the learned potential OrbMol-v2, 3 runs (2 to 5 atoms): 8 to 20 s each on 4 vCPUs (AMD EPYC).", "PBE0-D3(BJ) relaxations and vibrations, in the DFT code, 3 runs (2 to 5 atoms): 8 to 107 s each on 4 vCPUs (AMD EPYC).", "single points in four functionals, with PBE0's charges and bond orders, in the DFT code, 4 runs (2 to 5 atoms): 10 to 54 s each on 4 vCPUs (AMD EPYC).", "PBE0 single points without and with spin–orbit coupling, in the DFT code, 4 runs (2 to 5 atoms): 3 to 8 s each on 4 vCPUs (AMD EPYC).", "CCSD(T) in a triple-zeta basis, and MP2 in a quadruple-zeta one, in the DFT code, 2 runs (5 atoms): 14 to 15 s each on 8 vCPUs (AMD EPYC).", "CCSD(T) in a triple-zeta basis, and MP2 in a quadruple-zeta one, in the DFT code, 2 runs (2 to 3 atoms): 6 to 7 s each on 4 vCPUs (AMD EPYC).", "search for the saddle point, with the learned potential OrbMol-v2 (5 atoms): 55 s on 4 vCPUs (AMD EPYC).", "PBE0-D3(BJ) saddle search and vibrations, in the DFT code (5 atoms): 106 s on 4 vCPUs (AMD EPYC)."]}